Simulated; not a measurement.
{"formula": "Cs2Cd2S3", "space_group": "C2/m", "property": "spin–orbit splittings at the band edges", "method": {"name": "r²SCAN with spin–orbit coupling", "program": "dft", "known_error": "In our tests on 11 semiconductors with no atom heavier than tellurium, r²SCAN's split-off energies were typically 5% under the measured ones (in Carrier and Wei, arXiv:cond-mat/0403409), while its gaps are usually too narrow, and its spin splittings have had only one test against measurement (Sakano et al., arXiv:1205.3005)."}, "notes": ["The bands, and so the gap, were made self-consistent with spin–orbit coupling, with no atom moved.", "The crystal has an inversion, which with time reversal keeps every level twofold, so no band's spins are split.", "The remaining notes are on the crystal's structure and ground state.", "The gap in r²SCAN+rVV10 is typically 20 to 30% too narrow, by our tests."], "values": {"r²SCAN_gap_without_the_coupling_eV": 1.91, "r²SCAN_gap_with_the_coupling_eV": 1.91, "valence_top_at": "Γ", "conduction_bottom_at": "Γ", "valence_spin_splitting_meV": 0, "valence_spin_splitting_coefficient_α_eV_Å": 0, "conduction_spin_splitting_meV": 0, "conduction_spin_splitting_coefficient_α_eV_Å": 0}, "structure": {"cell": {"a": 14.136, "b": 4.253, "c": 8.664, "beta": 124.07}, "sites": [["Cs", "4i", 0.4352, 0, 0.6522], ["Cd", "4i", 0.1962, 0, 0.0775], ["S", "2a", 0, 0, 0], ["S", "4i", 0.1857, 0, 0.7599]], "relaxed_in": "r²SCAN+rVV10", "starting_structure": "a calculated one from the Alexandria database"}, "ground_state": {"method": "r²SCAN+rVV10", "program": "dft", "energy_above_hull_meV_per_atom": 29, "magnetic_order": "none"}, "notes_on_the_results": {"notes": ["Without the coupling, neither edge is a threefold level that lies clear of the other bands, so no split-off energy is given."]}, "run_times": {"this_property": ["r²SCAN single point, 2 runs (7 atoms): 10 s (48 k-points) and 20 s (200 k-points) on 4 vCPUs (Intel Xeon).", "r²SCAN single point with band energies, 2 runs (7 atoms, 48 k-points): 15 s (bands at 11 k-points) and 19 s (bands at 87 k-points) on 4 vCPUs (Intel Xeon).", "r²SCAN+SOC single point with band energies (7 atoms, 48 k-points, with a search for the band edges over many further k-points): 12 s on 16 vCPUs (Intel Xeon).", "Together these used 7.5 vCPU-minutes."]}}